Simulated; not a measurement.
{"material": "amorphous Ta₂O₅ on InGaP₂", "family": "amorphous insulators on silicon, germanium and other cubic channels", "design": {"channel": "InGaP2", "host": "Ta", "guest": null, "share": 0.5, "nitrogen": 0}, "what": "one periodic stack of amorphous Ta₂O₅ and InGaP₂(001), with two interfaces", "formula": "Ga24In24Ta36O102P40", "method": "A stack is periodic, with two abrupt interfaces on InGaP₂(001), and has no native oxide, interlayer, hydrogen or fixed charge. Both of the channel's faces end in Ga and In. The insulator has just enough extra anions to take the electrons of the faces' cut bonds. The channel is an unstrained, ordered cell of eight atoms, and not a random alloy. The insulator was melted and quenched between the faces by the learned potential PET-MAD, with every mass set to 25 u, under restraints that keep the channel whole, its back bonds free of anions, the anions apart and the film unpolarised. Then r²SCAN relaxed it for up to about eight steps at one k-point, with the channel's inner planes held, and lined up the two sides by the potentials at their atoms. The insulator's edges are medians over 6 cells of the glass alone, which PET-MAD quenched and r²SCAN relaxed. They are from PBE0 with 1/ε∞ of exact exchange, in one snapshot of PET-MAD's zero-point and 300 K vibrations. The channel's edges are HSE06's at r²SCAN's lattice, with the valence edge raised as spin–orbit coupling raises r²SCAN's. The code is our DFT code, but for the channel's lattice and spin–orbit shift and the glass's ε∞, which are VASP's.", "check_against_measurements": {"summary": "This method failed its check, against internal photoemission from one group on 12 channels and photoemission from seven groups on silicon. Between channels, a change in the insulator's conduction edge over the channel's valence edge was 0.68 eV off (root mean square), where 0.5 was allowed and predicting no change gives 0.70. A change of insulator was 0.69 eV off for electrons, against 0.64, and 0.87 for holes, against 0.92. Without silica, both were about twice as far off as predicting no change. Against internal photoemission, the conduction edges of insulators other than silica lay 0.5 eV too low on silicon, on average, and 0.5 eV too high on germanium. Barriers for holes were 0.7 eV too high on average, and Al₂O₃'s and HfO₂'s on silicon 0.9 to 2.3 eV too high. Nine of the alloy channels weren't compared, SiGe among them. The channel's gap, which the barrier for electrons subtracts, is unchecked, as are the density, the permittivity and the bonds.", "properties": {}}, "caveats": ["The potential feels no long-range field, and it sets where the ions near the interface end up, and so the interface's dipole. Melting eight pairs again in r²SCAN moved their mean barriers by up to 0.7 eV, and the standard errors leave that out.", "A stack has a gap if r²SCAN gives it over 0.3 eV at its one k-point. The others are averaged in, and the mean is unsound if they are the majority.", "By our own rule, a cell is partly crystallised if its cations' strongest Bragg peak is over half a perfect crystal's. Glassy ones have 0.15 to 0.4 of it, and some lie between.", "The hybrid's gaps of these glasses can miss those of real films by about 2 eV either way. Silica's is 9.9 eV against a measured 8.9 (Afanas'ev and Stesmans, 2000)."], "this_stack": {"electron_barrier_ev": 0.85, "hole_barrier_ev": 3.088, "r2scan_gap_at_one_k_point_ev": 2.002}, "mean_of_all_stacks": {"electron_barrier_ev": 1.179, "hole_barrier_ev": 2.759, "percent_with_a_gap": 100.0}, "partly_crystallised": false, "strongest_bragg_peak_of_the_cations": 0.23, "mean_atom_of_the_channel_faces": {"bonds_to_insulator_anions": 2.375, "bonds_to_insulator_cations": 0.125, "bonds_along_the_face": 0.0, "share_with_under_four_bonds": 0.0}, "largest_force_left_ev_angstrom": 0.88, "quench_ps": 13.8, "structure_from_learned_potential": {"lattice_angstrom": [[11.355, 0.0, 0.0], [0.0, 11.355, 0.0], [0.0, 0.0, 32.985]], "sites_fractional": [["Ga", 0.0333, 0.0057, 0.4252], ["In", 0.212, 0.2361, 0.4378], ["Ga", 0.004, 0.5206, 0.4269], ["In", 0.2704, 0.7669, 0.443], ["Ga", 0.5182, 0.0062, 0.4278], ["In", 0.7273, 0.2122, 0.4329], ["Ga", 0.5068, 0.5089, 0.4213], ["In", 0.744, 0.733, 0.4422], ["P", 0.1161, 0.3796, 0.3889], ["P", 0.3862, 0.1379, 0.3901], ["P", 0.1312, 0.8659, 0.3868], ["P", 0.3843, 0.6412, 0.3876], ["P", 0.6224, 0.3663, 0.3881], ["P", 0.8961, 0.13, 0.3892], ["P", 0.6274, 0.8709, 0.3895], ["P", 0.8796, 0.6376, 0.3875], ["Ga", 0.002, 0.2557, 0.3443], ["In", 0.2586, 0.0059, 0.3456], ["Ga", 0.0025, 0.7539, 0.3445], ["In", 0.2543, 0.505, 0.3456], ["Ga", 0.4983, 0.2509, 0.3445], ["In", 0.7558, 0.0017, 0.3454], ["Ga", 0.5047, 0.7573, 0.3446], ["In", 0.7533, 0.5013, 0.3452], ["P", 0.1144, 0.125, 0.3012], ["P", 0.3856, 0.375, 0.3012], ["P", 0.1144, 0.625, 0.3012], ["P", 0.3856, 0.875, 0.3012], ["P", 0.6144, 0.125, 0.3012], ["P", 0.8856, 0.375, 0.3012], ["P", 0.6144, 0.625, 0.3012], ["P", 0.8856, 0.875, 0.3012], ["Ga", 0.0, 0.0, 0.2582], ["In", 0.25, 0.25, 0.2582], ["Ga", 0.0, 0.5, 0.2582], ["In", 0.25, 0.75, 0.2582], ["Ga", 0.5, 0.0, 0.2582], ["In", 0.75, 0.25, 0.2582], ["Ga", 0.5, 0.5, 0.2582], ["In", 0.75, 0.75, 0.2582], ["P", 0.1144, 0.375, 0.2152], ["P", 0.3856, 0.125, 0.2152], ["P", 0.1144, 0.875, 0.2152], ["P", 0.3856, 0.625, 0.2152], ["P", 0.6144, 0.375, 0.2152], ["P", 0.8856, 0.125, 0.2152], ["P", 0.6144, 0.875, 0.2152], ["P", 0.8856, 0.625, 0.2152], ["Ga", 0.0, 0.25, 0.1721], ["In", 0.25, 0.0, 0.1721], ["Ga", 0.0, 0.75, 0.1721], ["In", 0.25, 0.5, 0.1721], ["Ga", 0.5, 0.25, 0.1721], ["In", 0.75, 0.0, 0.1721], ["Ga", 0.5, 0.75, 0.1721], ["In", 0.75, 0.5, 0.1721], ["P", 0.1144, 0.125, 0.1291], ["P", 0.3856, 0.375, 0.1291], ["P", 0.1144, 0.625, 0.1291], ["P", 0.3856, 0.875, 0.1291], ["P", 0.6144, 0.125, 0.1291], ["P", 0.8856, 0.375, 0.1291], ["P", 0.6144, 0.625, 0.1291], ["P", 0.8856, 0.875, 0.1291], ["Ga", 0.9988, 0.0057, 0.0866], ["In", 0.2444, 0.2542, 0.086], ["Ga", 0.9995, 0.5031, 0.0852], ["In", 0.2481, 0.75, 0.0846], ["Ga", 0.5031, 0.9957, 0.0867], ["In", 0.7528, 0.2462, 0.0865], ["Ga", 0.4967, 0.5021, 0.0872], ["In", 0.7478, 0.7504, 0.0858], ["P", 0.1191, 0.3858, 0.0406], ["P", 0.3746, 0.114, 0.0465], ["P", 0.1172, 0.8887, 0.0433], ["P", 0.3754, 0.6132, 0.0422], ["P", 0.6149, 0.3772, 0.0479], ["P", 0.8777, 0.1139, 0.0431], ["P", 0.6223, 0.8812, 0.0429], ["P", 0.8769, 0.6205, 0.042], ["Ga", 0.9825, 0.2602, 0.0088], ["In", 0.2646, 0.9855, 0.9943], ["Ga", 0.9781, 0.7743, 0.0081], ["In", 0.2774, 0.4638, 0.989], ["Ga", 0.4925, 0.2433, 0.0116], ["In", 0.7661, 0.9802, 0.9878], ["Ga", 0.4925, 0.753, 0.0086], ["In", 0.7472, 0.4874, 0.9964], ["O", 0.4574, 0.4569, 0.9067], ["O", 0.9019, 0.0672, 0.613], ["Ta", 0.0436, 0.252, 0.716], ["Ta", 0.9191, 0.508, 0.8983], ["O", 0.1548, 0.1393, 0.8908], ["Ta", 0.2962, 0.6166, 0.6421], ["Ta", 0.597, 0.6113, 0.6075], ["O", 0.7636, 0.6246, 0.6197], ["O", 0.0486, 0.4955, 0.933], ["O", 0.0098, 0.093, 0.728], ["Ta", 0.0481, 0.1501, 0.6047], ["Ta", 0.242, 0.9405, 0.6529], ["O", 0.5276, 0.0515, 0.7091], ["Ta", 0.0653, 0.9785, 0.5139], ["O", 0.656, 0.1173, 0.6425], ["O", 0.7053, 0.232, 0.7295], ["Ta", 0.3151, 0.089, 0.8752], ["O", 0.5526, 0.294, 0.5043], ["O", 0.1667, 0.5838, 0.8641], ["O", 0.5907, 0.4309, 0.717], ["O", 0.6743, 0.8739, 0.8284], ["O", 0.2611, 0.418, 0.535], ["O", 0.5401, 0.6549, 0.9647], ["O", 0.7249, 0.86, 0.6332], ["O", 0.208, 0.7906, 0.9032], ["O", 0.3846, 0.7217, 0.4914], ["Ta", 0.5712, 0.7499, 0.8337], ["O", 0.2335, 0.9923, 0.5348], ["O", 0.0706, 0.5695, 0.7747], ["O", 0.3121, 0.4556, 0.7477], ["Ta", 0.0117, 0.6434, 0.8238], ["Ta", 0.1304, 0.4477, 0.5663], ["O", 0.3465, 0.4102, 0.8274], ["O", 0.6301, 0.8035, 0.4856], ["O", 0.617, 0.0943, 0.4636], ["O", 0.6474, 0.3603, 0.9597], ["O", 0.4067, 0.8676, 0.9797], ["Ta", 0.2797, 0.4598, 0.878], ["Ta", 0.956, 0.9349, 0.7065], ["O", 0.8612, 0.3424, 0.9825], ["O", 0.4805, 0.0597, 0.5243], ["O", 0.2321, 0.3683, 0.9301], ["O", 0.1801, 0.5348, 0.6139], ["O", 0.0394, 0.2124, 0.6601], ["O", 0.3739, 0.0426, 0.6303], ["O", 0.1494, 0.3624, 0.8615], ["Ta", 0.7477, 0.0078, 0.613], ["O", 0.3736, 0.625, 0.8654], ["O", 0.5868, 0.6829, 0.6596], ["O", 0.3925, 0.4282, 0.4529], ["O", 0.9802, 0.6717, 0.8889], ["O", 0.289, 0.7885, 0.6397], ["Ta", 0.7585, 0.709, 0.6704], ["O", 0.9036, 0.7942, 0.6779], ["O", 0.0564, 0.2606, 0.4771], ["O", 0.4867, 0.5159, 0.5245], ["O", 0.099, 0.6177, 0.4587], ["Ta", 0.3038, 0.295, 0.7886], ["O", 0.7333, 0.2443, 0.5714], ["O", 0.4177, 0.3507, 0.9777], ["O", 0.1664, 0.0599, 0.4606], ["O", 0.3056, 0.1625, 0.821], ["O", 0.52, 0.1555, 0.9613], ["O", 0.9751, 0.3931, 0.5469], ["O", 0.4192, 0.7888, 0.815], ["O", 0.8187, 0.018, 0.6864], ["Ta", 0.3381, 0.0513, 0.4978], ["O", 0.4189, 0.6165, 0.6065], ["O", 0.647, 0.6849, 0.7907], ["O", 0.5936, 0.6997, 0.5596], ["O", 0.1546, 0.2796, 0.7613], ["O", 0.4378, 0.2751, 0.7569], ["Ta", 0.4094, 0.125, 0.6769], ["Ta", 0.2774, 0.7759, 0.8493], ["O", 0.2976, 0.0144, 0.7006], ["O", 0.9515, 0.9809, 0.4725], ["O", 0.7174, 0.9905, 0.7636], ["Ta", 0.4872, 0.6237, 0.9122], ["O", 0.3235, 0.2201, 0.4908], ["O", 0.2768, 0.9414, 0.8508], ["O", 0.5919, 0.4444, 0.6054], ["O", 0.4767, 0.0343, 0.8818], ["O", 0.7867, 0.517, 0.9289], ["O", 0.1509, 0.0287, 0.6143], ["Ta", 0.0313, 0.708, 0.504], ["O", 0.1272, 0.2953, 0.592], ["O", 0.3863, 0.2436, 0.8911], ["O", 0.9261, 0.5041, 0.8404], ["O", 0.9047, 0.3325, 0.7273], ["O", 0.8799, 0.7034, 0.4861], ["O", 0.3864, 0.9438, 0.4565], ["O", 0.0761, 0.5969, 0.5439], ["Ta", 0.5359, 0.682, 0.5042], ["O", 0.0651, 0.218, 0.9631], ["O", 0.5193, 0.2145, 0.5762], ["Ta", 0.7789, 0.2774, 0.9328], ["O", 0.7934, 0.5569, 0.6989], ["O", 0.8805, 0.7263, 0.8084], ["Ta", 0.1698, 0.526, 0.7308], ["O", 0.1421, 0.8281, 0.4847], ["Ta", 0.6258, 0.1569, 0.5284], ["O", 0.0223, 0.1125, 0.547], ["O", 0.7158, 0.7808, 0.7248], ["Ta", 0.4354, 0.3772, 0.7066], ["O", 0.1033, 0.4184, 0.6977], ["Ta", 0.0991, 0.2795, 0.9116], ["Ta", 0.7617, 0.8226, 0.7768], ["O", 0.7954, 0.1279, 0.9481], ["Ta", 0.1306, 0.659, 0.9244], ["O", 0.9194, 0.8757, 0.7565], ["Ta", 0.4809, 0.9434, 0.9301], ["O", 0.883, 0.8532, 0.9758], ["O", 0.105, 0.9054, 0.683], ["O", 0.6321, 0.9338, 0.9465], ["O", 0.1411, 0.7602, 0.8181], ["O", 0.5089, 0.2727, 0.6644], ["Ta", 0.6261, 0.2808, 0.6124], ["O", 0.6164, 0.6429, 0.8777], ["O", 0.0912, 0.703, 0.9754], ["O", 0.6023, 0.5936, 0.4571], ["O", 0.9229, 0.3237, 0.9002], ["O", 0.2097, 0.6466, 0.6967], ["O", 0.3762, 0.4982, 0.6733], ["O", 0.0068, 0.8488, 0.542], ["Ta", 0.5095, 0.2898, 0.9263], ["Ta", 0.9254, 0.3197, 0.4993], ["O", 0.7544, 0.3414, 0.654], ["O", 0.3116, 0.2524, 0.6924], ["O", 0.2836, 0.5828, 0.936], ["Ta", 0.4124, 0.3838, 0.5057], ["O", 0.6921, 0.0201, 0.5598], ["O", 0.4601, 0.8002, 0.8993], ["O", 0.7845, 0.2228, 0.4955], ["O", 0.9001, 0.4394, 0.4626], ["Ta", 0.7557, 0.395, 0.705], ["O", 0.6493, 0.2615, 0.8943], ["O", 0.317, 0.0264, 0.9346], ["Ta", 0.6888, 0.0778, 0.7174]]}, "structure_after_r2scan": {"lattice_angstrom": [[11.355, 0.0, 0.0], [0.0, 11.355, 0.0], [0.0, 0.0, 32.985]], "sites_fractional": [["Ga", 0.0418, 0.0056, 0.4265], ["In", 0.2531, 0.2697, 0.4369], ["Ga", 0.0055, 0.5122, 0.4245], ["In", 0.2508, 0.7345, 0.441], ["Ga", 0.5148, 0.9952, 0.4232], ["In", 0.7373, 0.2163, 0.4276], ["Ga", 0.4958, 0.4895, 0.4245], ["In", 0.7391, 0.7224, 0.4405], ["P", 0.1215, 0.378, 0.3866], ["P", 0.3871, 0.1352, 0.3892], ["P", 0.1304, 0.8607, 0.3873], ["P", 0.3844, 0.6299, 0.3881], ["P", 0.6188, 0.3628, 0.387], ["P", 0.9036, 0.1258, 0.3877], ["P", 0.6272, 0.8612, 0.3871], ["P", 0.8799, 0.6337, 0.3869], ["Ga", 0.0044, 0.2548, 0.3434], ["In", 0.2546, 0.0025, 0.3456], ["Ga", 0.0012, 0.7531, 0.3441], ["In", 0.2537, 0.5049, 0.3439], ["Ga", 0.4977, 0.2486, 0.3431], ["In", 0.7553, 0.9995, 0.3452], ["Ga", 0.5013, 0.751, 0.3441], ["In", 0.751, 0.4998, 0.3448], ["P", 0.1144, 0.125, 0.3012], ["P", 0.3856, 0.375, 0.3012], ["P", 0.1144, 0.625, 0.3012], ["P", 0.3856, 0.875, 0.3012], ["P", 0.6144, 0.125, 0.3012], ["P", 0.8856, 0.375, 0.3012], ["P", 0.6144, 0.625, 0.3012], ["P", 0.8856, 0.875, 0.3012], ["Ga", 0.0, 0.0, 0.2582], ["In", 0.25, 0.25, 0.2582], ["Ga", 0.0, 0.5, 0.2582], ["In", 0.25, 0.75, 0.2582], ["Ga", 0.5, 0.0, 0.2582], ["In", 0.75, 0.25, 0.2582], ["Ga", 0.5, 0.5, 0.2582], ["In", 0.75, 0.75, 0.2582], ["P", 0.1144, 0.375, 0.2152], ["P", 0.3856, 0.125, 0.2152], ["P", 0.1144, 0.875, 0.2152], ["P", 0.3856, 0.625, 0.2152], ["P", 0.6144, 0.375, 0.2152], ["P", 0.8856, 0.125, 0.2152], ["P", 0.6144, 0.875, 0.2152], ["P", 0.8856, 0.625, 0.2152], ["Ga", 0.0, 0.25, 0.1721], ["In", 0.25, 0.0, 0.1721], ["Ga", 0.0, 0.75, 0.1721], ["In", 0.25, 0.5, 0.1721], ["Ga", 0.5, 0.25, 0.1721], ["In", 0.75, 0.0, 0.1721], ["Ga", 0.5, 0.75, 0.1721], ["In", 0.75, 0.5, 0.1721], ["P", 0.1144, 0.125, 0.1291], ["P", 0.3856, 0.375, 0.1291], ["P", 0.1144, 0.625, 0.1291], ["P", 0.3856, 0.875, 0.1291], ["P", 0.6144, 0.125, 0.1291], ["P", 0.8856, 0.375, 0.1291], ["P", 0.6144, 0.625, 0.1291], ["P", 0.8856, 0.875, 0.1291], ["Ga", 0.9992, 0.0044, 0.0864], ["In", 0.2448, 0.2532, 0.0859], ["Ga", 0.0002, 0.5021, 0.085], ["In", 0.2492, 0.7485, 0.0846], ["Ga", 0.5036, 0.9944, 0.0866], ["In", 0.7535, 0.246, 0.0863], ["Ga", 0.4976, 0.5008, 0.087], ["In", 0.7496, 0.749, 0.0854], ["P", 0.1186, 0.3835, 0.0398], ["P", 0.3746, 0.1118, 0.0459], ["P", 0.1184, 0.8872, 0.0427], ["P", 0.3744, 0.6095, 0.0415], ["P", 0.6159, 0.3771, 0.0468], ["P", 0.8764, 0.1111, 0.0424], ["P", 0.6211, 0.8784, 0.0419], ["P", 0.8792, 0.6189, 0.0408], ["Ga", 0.981, 0.2577, 0.0081], ["In", 0.2672, 0.9823, 0.9938], ["Ga", 0.9798, 0.7733, 0.0069], ["In", 0.2778, 0.4598, 0.9882], ["Ga", 0.4932, 0.2421, 0.0116], ["In", 0.7647, 0.9758, 0.9874], ["Ga", 0.492, 0.7479, 0.0078], ["In", 0.7471, 0.4863, 0.995], ["O", 0.4552, 0.4487, 0.9048], ["O", 0.8782, 0.0894, 0.6109], ["Ta", 0.0335, 0.2506, 0.7149], ["Ta", 0.9192, 0.5064, 0.8978], ["O", 0.156, 0.1321, 0.8905], ["Ta", 0.2856, 0.6064, 0.6417], ["Ta", 0.5964, 0.6197, 0.6052], ["O", 0.7636, 0.6407, 0.6153], ["O", 0.0493, 0.4933, 0.9322], ["O", 0.9817, 0.1007, 0.7314], ["Ta", 0.0365, 0.1438, 0.6035], ["Ta", 0.2397, 0.932, 0.6495], ["O", 0.5515, 0.0493, 0.7048], ["Ta", 0.0719, 0.9641, 0.5146], ["O", 0.5917, 0.1009, 0.6257], ["O", 0.7046, 0.2396, 0.733], ["Ta", 0.3178, 0.0848, 0.8753], ["O", 0.5703, 0.2715, 0.499], ["O", 0.1631, 0.569, 0.8631], ["O", 0.5749, 0.4193, 0.7103], ["O", 0.6798, 0.8546, 0.8296], ["O", 0.2655, 0.4066, 0.5356], ["O", 0.5374, 0.6502, 0.963], ["O", 0.7222, 0.8764, 0.6276], ["O", 0.2138, 0.7822, 0.9], ["O", 0.377, 0.7035, 0.4882], ["Ta", 0.5755, 0.7318, 0.8315], ["O", 0.2393, 0.9748, 0.5365], ["O", 0.0767, 0.559, 0.7738], ["O", 0.3122, 0.4436, 0.7466], ["Ta", 0.0199, 0.6328, 0.823], ["Ta", 0.1312, 0.434, 0.564], ["O", 0.3489, 0.4033, 0.826], ["O", 0.6212, 0.7939, 0.4826], ["O", 0.6341, 0.0754, 0.455], ["O", 0.6483, 0.3614, 0.9566], ["O", 0.4057, 0.8613, 0.9781], ["Ta", 0.2799, 0.4502, 0.8764], ["Ta", 0.9524, 0.9411, 0.7048], ["O", 0.8585, 0.3389, 0.9817], ["O", 0.4897, 0.0576, 0.5212], ["O", 0.2309, 0.3616, 0.928], ["O", 0.1748, 0.5284, 0.6109], ["O", 0.0427, 0.1981, 0.6612], ["O", 0.3544, 0.0366, 0.6203], ["O", 0.1519, 0.3491, 0.8588], ["Ta", 0.7271, 0.0182, 0.6037], ["O", 0.3719, 0.6168, 0.8634], ["O", 0.5899, 0.6981, 0.6573], ["O", 0.3916, 0.3996, 0.4568], ["O", 0.9846, 0.6687, 0.887], ["O", 0.2637, 0.7773, 0.6336], ["Ta", 0.7576, 0.7132, 0.6679], ["O", 0.9001, 0.808, 0.6729], ["O", 0.0825, 0.2516, 0.4701], ["O", 0.4981, 0.5008, 0.5222], ["O", 0.0982, 0.611, 0.457], ["Ta", 0.2981, 0.2874, 0.7885], ["O", 0.6942, 0.2103, 0.5666], ["O", 0.4175, 0.3464, 0.9766], ["O", 0.1755, 0.0385, 0.465], ["O", 0.3037, 0.1554, 0.8205], ["O", 0.5244, 0.1536, 0.9618], ["O", 0.9823, 0.372, 0.5405], ["O", 0.4261, 0.7778, 0.8116], ["O", 0.806, 0.0277, 0.6874], ["Ta", 0.3307, 0.0392, 0.496], ["O", 0.4211, 0.6091, 0.6117], ["O", 0.6561, 0.6739, 0.7879], ["O", 0.5777, 0.703, 0.5575], ["O", 0.151, 0.273, 0.7589], ["O", 0.4288, 0.2637, 0.7557], ["Ta", 0.4369, 0.1009, 0.6642], ["Ta", 0.2857, 0.7744, 0.8466], ["O", 0.3422, 0.9746, 0.6911], ["O", 0.9585, 0.9774, 0.4731], ["O", 0.7274, 0.9841, 0.7705], ["Ta", 0.4843, 0.615, 0.911], ["O", 0.3298, 0.2083, 0.4929], ["O", 0.2831, 0.9378, 0.848], ["O", 0.6084, 0.454, 0.6006], ["O", 0.4788, 0.0272, 0.881], ["O", 0.7891, 0.522, 0.9288], ["O", 0.1285, 0.0153, 0.6138], ["Ta", 0.0234, 0.6975, 0.5046], ["O", 0.1193, 0.2884, 0.5934], ["O", 0.3882, 0.2371, 0.89], ["O", 0.9267, 0.4997, 0.8395], ["O", 0.8972, 0.3403, 0.7197], ["O", 0.8743, 0.6898, 0.4847], ["O", 0.396, 0.9385, 0.4566], ["O", 0.0695, 0.5807, 0.5418], ["Ta", 0.5285, 0.6715, 0.5013], ["O", 0.0624, 0.2151, 0.9619], ["O", 0.4695, 0.2803, 0.569], ["Ta", 0.7801, 0.2715, 0.932], ["O", 0.7791, 0.5546, 0.6916], ["O", 0.8913, 0.7207, 0.8061], ["Ta", 0.1738, 0.5183, 0.7291], ["O", 0.1391, 0.8125, 0.4855], ["Ta", 0.6403, 0.1199, 0.513], ["O", 0.0256, 0.1045, 0.5454], ["O", 0.7235, 0.7814, 0.7241], ["Ta", 0.4222, 0.3546, 0.7037], ["O", 0.103, 0.4137, 0.6961], ["Ta", 0.0979, 0.2725, 0.9103], ["Ta", 0.7698, 0.8142, 0.7771], ["O", 0.7977, 0.1225, 0.9473], ["Ta", 0.1334, 0.6549, 0.9229], ["O", 0.9257, 0.8695, 0.7532], ["Ta", 0.4819, 0.9319, 0.9284], ["O", 0.8831, 0.8505, 0.9744], ["O", 0.1095, 0.9272, 0.6872], ["O", 0.6319, 0.927, 0.9451], ["O", 0.1495, 0.7503, 0.8164], ["O", 0.5016, 0.2722, 0.6557], ["Ta", 0.5961, 0.2869, 0.6046], ["O", 0.6143, 0.626, 0.8757], ["O", 0.0934, 0.7054, 0.9728], ["O", 0.5986, 0.5827, 0.4553], ["O", 0.9219, 0.3218, 0.8992], ["O", 0.2119, 0.6445, 0.6962], ["O", 0.347, 0.4718, 0.6715], ["O", 0.0016, 0.8354, 0.5415], ["Ta", 0.5122, 0.2842, 0.926], ["Ta", 0.945, 0.2957, 0.4926], ["O", 0.7338, 0.3228, 0.65], ["O", 0.3302, 0.212, 0.6882], ["O", 0.2853, 0.5765, 0.9343], ["Ta", 0.4312, 0.3557, 0.5148], ["O", 0.7076, 0.9943, 0.548], ["O", 0.4618, 0.7909, 0.896], ["O", 0.8019, 0.2015, 0.4893], ["O", 0.9078, 0.4173, 0.4578], ["Ta", 0.7416, 0.3889, 0.6993], ["O", 0.6504, 0.2525, 0.8936], ["O", 0.3197, 0.0201, 0.9332], ["Ta", 0.6984, 0.0796, 0.7261]]}, "definitions": "The barrier for holes is the channel's valence edge less the insulator's, and that for electrons is the insulator's conduction edge less the channel's. By our own rule, the glass's valence edge passes over one filled level for every 20 anions, which in oxides usually puts it 0.2 to 0.7 eV under the highest, and with nitrogen can put it further. Its conduction edge passes over up to as many empty levels that are spread over fewer than ten atoms.", "run_times": ["r²SCAN and HSE06 on the channel's crystal in our DFT code (8 atoms): 85 s on 16 vCPUs (Intel Xeon).", "melt, quench and vibrations of the glass with PET-MAD, 6 runs (98 atoms): 900 to 1,981 s each on 4 vCPUs (AMD EPYC, Intel Xeon).", "r²SCAN relaxation of the glass in our DFT code, 6 runs (98 atoms): 135 to 507 s each on 16 vCPUs (AMD EPYC, Intel Xeon).", "levels of the glass in our DFT code, once with HSE06 and twice with dielectric-dependent PBE0, 6 runs (98 atoms): 205 to 414 s each on 16 vCPUs (AMD EPYC).", "melt and quench of the insulator on the channel with PET-MAD, 10 runs (226 atoms): 549 to 1,226 s each on 16 vCPUs (AMD EPYC, Intel Xeon).", "r²SCAN relaxation of the stack in our DFT code, 10 runs (226 atoms): 208 to 638 s each on 16 vCPUs (AMD EPYC, Intel Xeon)."]}